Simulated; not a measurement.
{"formula": "PtAuZn6", "space_group": "C2/m", "property": "Mössbauer parameters", "of": {"nucleus": "197Au"}, "method": {"name": "r²SCAN", "program": "dft", "known_error": "Those of linear gold(I) were 11 to 38% too small, and those of square-planar gold(III) up to 1.9 mm/s off, most of all where the measured one is near zero."}, "notes": ["Spin–orbit coupling is left out, which can move the gradients at and beside Pt and Au. In our tests it moved some heavy elements' by next to nothing, and Bi's in Bi₂Se₃ by over half."], "structure": {"cell": {"a": 11.78, "b": 4.574, "c": 4.804, "beta": 114.19}, "sites": [["Pt", "2a", 0, 0, 0], ["Au", "2d", 0, 0.5, 0.5], ["Zn", "4i", 0.1269, 0, 0.5919], ["Zn", "4i", 0.245, 0, 0.1845], ["Zn", "4i", 0.3743, 0, 0.8465]], "relaxed_in": "r²SCAN", "starting_structure": "a calculated one from the Alexandria database"}, "values": {"sites": {"Au": {"isomer_shift_mm_per_s": null, "quadrupole_splitting_mm_per_s": -1.15, "Vzz_1e21_V_per_m2": -10.4, "asymmetry": 0.52, "Vzz_axis": "at 41° to its shortest bond (to Zn)"}}}, "ground_state": {"method": "r²SCAN", "program": "dft", "energy_above_hull_meV_per_atom": 83, "magnetic_order": "none"}, "notes_on_the_results": {"notes": ["The parameters are for atoms at rest. Velocities are for the γ ray of 77.3 keV. The splitting has the sign of eQVzz, for the ground level's tabulated quadrupole moment Q of +547 mb (Stone, IAEA, INDC(NDS)-0833, 2021).", "At Au the isomer shift comes out as +2.30 mm/s.", "By Löwdin's projections in the DFT code, Au's d orbitals hold 9.78 electrons, and dxy + dx²−y² − (dxz + dyz)/2 − dz² is +0.02, with z along the axis of Vzz. These counts move charge from anions to cations, so they compare only between sites with like neighbours, and to about 0.03 electron. A positive imbalance makes Vzz more positive, but uneven p orbitals, which aren't counted, often outweigh it.", "The isomer shift is against a source in Pt, from the density at the nucleus by a straight line that is fitted to the measured shifts of 12 sites. It misses those by nearly a fifth of their range, so the shift isn't given as a value."]}, "run_times": {"this_property": ["r²SCAN single point with electric field gradients (8 atoms, 3,672 k-points): 63 s on 16 vCPUs (Intel Xeon).", "r²SCAN single point with electric field gradients on a coarser k-mesh as a check (8 atoms, 1,620 k-points): 94 s on 4 vCPUs (Intel Xeon).", "r²SCAN single point (8 atoms, 864 k-points): 18 s on 16 vCPUs (AMD EPYC).", "Together these used 28 vCPU-minutes."]}}